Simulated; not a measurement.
{"material": "amorphous Al₄₄Zr₃₄Hf₂₂ oxide", "family": "amorphous high-κ oxides", "design": {"base": "Al", "second": "Hf", "second_percent": 22, "third": "Zr", "third_percent": 34, "fourth": null, "fourth_percent": 0, "nitrogen": 0}, "nominal_atomic_percent": {"Al": 15.83, "Hf": 7.91, "O": 64.03, "Zr": 12.23}, "method": "One cell of this glass, which learned potentials quenched from the melt and DFT then relaxed. One cell's values scatter about the glass's. Springs kept the hot anions from pairing. So fast a quench leaves more disorder than a real glass has, and the composition may really crystallise or unmix. VASP then calculated the cells in r²SCAN+rVV10 at one k-point, without spin. A cell counts as relaxed if no force is over 0.15 eV/Å. A learned potential proposes how the ions follow a strain or a field, and directions in which it slides are pinned. That can leave one cell's modulus a fifth too high. The moduli are Voigt's averages, an upper bound. Neighbours are counted within 1.32 times the cation's usual distance to its three nearest anions, and their means are over the cations. The mean bond length averages each kind of bond's median. The formation energy is from the elements' crystals and molecules, whose runs had their own cutoff and k-meshes, with no correction. The electrons' responses are plain r²SCAN's. The spectrum is of independent electrons on a finer mesh, with the empty bands raised by HSE06's shift. Tauc's line is fitted where α is 30,000 to 200,000 per cm, and no gap is given where it ends well below the cells' lowest transitions. The index is at 633 nm, from ε∞ in a finite field, with that spectrum's dispersion.", "check_against_measurements": {"summary": "Against measurements on dense films and bulk glasses of oxides and oxynitrides, this method's mean error, and its root-mean-square error in a change, were: density 1% low and 5% (45 cases); Young's modulus 18% low and 21% (29 cases); index 1% high and 3% (34 cases); dielectric constant κ 3% low and 37% (76 cases); Tauc gap 13% low and 23% (31 cases, and 1 with no value). Over amorphous materials of all sorts, they were 1% high and 2% for 50 bond lengths, and 1% high and 13% for 53 coordination numbers. No formation energy or thermal conductivity was compared.", "properties": {"density": {"bar": "met", "least_change_taken_as_resolved": "12%"}, "Young's modulus": {"bar": "missed, with an error in a change of 21% (23% among films), against a bar of 11% and 64% for predicting no change", "least_change_taken_as_resolved": "26%"}, "refractive index": {"bar": "missed, with an error in a change of 4.1% among films, against a bar of 3.5% and 19% for predicting no change", "least_change_taken_as_resolved": "7%"}, "dielectric constant κ": {"bar": "missed, with an error in a change of 37% (45% among films), against a bar of 15% and 90% for predicting no change", "least_change_taken_as_resolved": "57%"}, "Tauc gap": {"bar": "missed, with an error in a change of 23%, against a bar of 9% and 39% for predicting no change", "least_change_taken_as_resolved": "26%"}, "mean bond length": {"bar": "missed, with an error in a change of 2.7% among films, against a bar of 2% and 22% for predicting no change", "least_change_taken_as_resolved": "4%"}, "mean coordination number": {"bar": "missed, with an error in a change of 13% (15% among films), against a bar of 10% and 69% for predicting no change", "least_change_taken_as_resolved": "17%"}}}, "known_limit": "In the comparison with measurements, five of nine films with much La or Zr had a calculated κ of 1.6 to 1.8 times the measured one, though two of LaLuO₃ had a third too little. So a rise in κ that comes from adding either may not be real.", "atoms_in_the_cell": {"Al": 16, "Hf": 8, "O": 66, "Zr": 13}, "density_g_per_cm3": 5.862, "youngs_modulus_gpa": 166.404, "mean_coordination": 5.865, "mean_bond_length_angstrom": 2.024, "formation_energy_ev_per_atom": -3.517, "bulk_modulus_gpa": 149.415, "shear_modulus_gpa": 63.301, "failures": [], "structure_from_the_learned_potential": {"cubic_cell_side_angstrom": 10.52, "positions_angstrom": {"Al": [[0.267, 0.808, 3.744], [3.647, 7.95, 10.043], [2.186, 8.072, 1.972], [1.356, 5.308, 1.87], [1.893, 6.856, 4.833], [9.947, 1.59, 6.255], [9.43, 10.167, 8.239], [4.749, 6.282, 4.269], [4.771, 3.877, 8.346], [6.974, 1.867, 7.197], [10.299, 9.143, 5.349], [7.208, 4.998, 6.599], [4.054, 7.633, 7.046], [5.751, 8.129, 1.912], [6.798, 9.139, 7.146], [9.321, 8.713, 2.434]], "Hf": [[9.793, 6.775, 6.824], [10.254, 4.182, 4.813], [8.395, 5.371, 1.296], [7.211, 10.044, 10.506], [6.224, 3.443, 4.181], [8.535, 2.296, 2.463], [0.237, 0.15, 0.422], [2.629, 2.437, 0.235]], "O": [[0.34, 1.359, 7.906], [2.285, 0.379, 0.773], [1.74, 3.355, 5.405], [4.745, 3.474, 10.169], [3.736, 2.229, 1.956], [6.308, 8.266, 0.177], [1.429, 8.424, 5.426], [7.765, 2.856, 8.625], [3.084, 7.146, 8.388], [9.415, 7.636, 4.976], [5.981, 0.874, 9.63], [9.894, 9.77, 3.736], [5.37, 7.818, 3.701], [0.535, 0.305, 5.548], [7.161, 3.266, 6.003], [0.342, 6.587, 8.592], [6.242, 5.532, 4.969], [2.535, 9.281, 3.258], [3.153, 4.395, 7.948], [0.756, 5.804, 5.657], [3.811, 9.303, 6.607], [0.551, 8.723, 1.571], [8.76, 3.368, 0.58], [5.668, 10.027, 2.041], [3.013, 1.847, 8.95], [4.525, 2.931, 4.805], [10.095, 3.324, 6.723], [9.122, 0.779, 9.694], [8.707, 5.381, 5.541], [3.567, 6.685, 5.519], [5.304, 2.388, 7.682], [5.9, 5.105, 7.854], [10.108, 1.131, 2.124], [7.791, 9.294, 8.628], [2.018, 1.207, 3.641], [6.797, 4.917, 10.454], [7.436, 1.219, 1.174], [8.543, 0.834, 6.951], [8.487, 6.766, 10.274], [4.633, 6.362, 10.244], [6.495, 6.315, 2.073], [0.659, 2.154, 0.075], [3.974, 9.523, 9.341], [1.894, 6.64, 3.015], [8.035, 6.294, 7.664], [8.714, 4.227, 3.177], [9.055, 6.917, 2.562], [2.009, 7.234, 0.202], [3.891, 8.352, 1.354], [9.768, 8.861, 7.027], [4.452, 0.177, 4.222], [6.397, 3.528, 2.055], [0.217, 9.368, 9.359], [4.202, 4.998, 3.154], [5.715, 7.81, 7.676], [9.759, 2.135, 4.437], [6.093, 0.221, 6.82], [7.544, 8.813, 2.945], [7.112, 8.719, 5.466], [7.101, 1.552, 3.865], [8.985, 9.314, 0.785], [10.514, 5.651, 0.832], [2.934, 1.176, 6.563], [1.09, 4.098, 3.101], [2.582, 4.579, 0.723], [0.909, 3.94, 8.884]], "Zr": [[4.318, 0.447, 8.043], [2.658, 10.174, 5.234], [9.781, 2.727, 9.142], [2.045, 5.609, 9.254], [10.322, 7.626, 10.342], [4.989, 4.954, 1.175], [1.877, 2.778, 7.342], [2.858, 3.078, 3.753], [7.666, 7.067, 4.141], [6.731, 2.657, 10.401], [3.707, 0.065, 2.23], [6.357, 10.139, 4.115], [6.654, 6.656, 9.256]]}}, "structure_relaxed_by_dft": {"cubic_cell_side_angstrom": 10.513, "positions_angstrom": {"Al": [[0.269, 0.81, 3.737], [3.652, 7.937, 10.043], [2.188, 8.067, 1.973], [1.35, 5.3, 1.874], [1.89, 6.849, 4.829], [9.932, 1.594, 6.248], [9.427, 10.169, 8.234], [4.751, 6.286, 4.269], [4.764, 3.872, 8.338], [6.963, 1.869, 7.191], [10.292, 9.139, 5.344], [7.2, 4.995, 6.596], [4.05, 7.629, 7.043], [5.757, 8.123, 1.914], [6.803, 9.13, 7.138], [9.321, 8.711, 2.429]], "Hf": [[9.789, 6.774, 6.811], [10.24, 4.177, 4.809], [8.391, 5.369, 1.291], [7.203, 10.046, 10.509], [6.237, 3.448, 4.169], [8.538, 2.294, 2.454], [0.247, 0.153, 0.42], [2.628, 2.433, 0.238]], "O": [[0.33, 1.35, 7.905], [2.29, 0.383, 0.774], [1.732, 3.342, 5.401], [4.728, 3.462, 10.158], [3.737, 2.233, 1.961], [6.315, 8.252, 0.183], [1.426, 8.415, 5.429], [7.748, 2.859, 8.617], [3.088, 7.127, 8.387], [9.423, 7.63, 4.961], [5.975, 0.874, 9.617], [9.901, 9.763, 3.726], [5.369, 7.822, 3.701], [0.528, 0.31, 5.543], [7.162, 3.264, 5.997], [0.335, 6.599, 8.578], [6.238, 5.531, 4.969], [2.535, 9.271, 3.257], [3.142, 4.379, 7.952], [0.755, 5.793, 5.647], [3.814, 9.295, 6.598], [0.559, 8.727, 1.564], [8.756, 3.366, 0.58], [5.677, 10.024, 2.033], [3.002, 1.824, 8.949], [4.531, 2.939, 4.801], [10.084, 3.325, 6.716], [9.105, 0.778, 9.694], [8.698, 5.378, 5.532], [3.564, 6.681, 5.517], [5.29, 2.384, 7.668], [5.892, 5.1, 7.847], [10.104, 1.122, 2.118], [7.784, 9.288, 8.626], [2.017, 1.205, 3.627], [6.79, 4.907, 10.447], [7.439, 1.224, 1.171], [8.527, 0.838, 6.951], [8.485, 6.748, 10.255], [4.637, 6.358, 10.247], [6.498, 6.308, 2.078], [0.657, 2.156, 0.075], [3.974, 9.506, 9.337], [1.887, 6.632, 3.015], [8.035, 6.283, 7.658], [8.681, 4.227, 3.182], [9.057, 6.917, 2.55], [2.007, 7.226, 0.21], [3.892, 8.341, 1.361], [9.748, 8.861, 7.018], [4.45, 0.184, 4.219], [6.389, 3.518, 2.047], [0.216, 9.362, 9.35], [4.201, 5.007, 3.152], [5.718, 7.799, 7.661], [9.749, 2.134, 4.429], [6.091, 0.218, 6.806], [7.545, 8.808, 2.943], [7.119, 8.708, 5.461], [7.101, 1.552, 3.856], [8.981, 9.302, 0.779], [10.505, 5.644, 0.831], [2.929, 1.174, 6.554], [1.075, 4.089, 3.098], [2.57, 4.574, 0.727], [0.893, 3.943, 8.886]], "Zr": [[4.308, 0.441, 8.032], [2.652, 10.162, 5.231], [9.76, 2.729, 9.14], [2.023, 5.603, 9.247], [10.31, 7.628, 10.336], [4.982, 4.946, 1.176], [1.879, 2.767, 7.343], [2.862, 3.08, 3.757], [7.67, 7.055, 4.136], [6.721, 2.66, 10.4], [3.711, 0.067, 2.233], [6.356, 10.135, 4.121], [6.655, 6.653, 9.248]]}}, "run_times": ["melt and quench on the learned potential PET-MAD-S 1.6 (with VASP's single points, to correct its pressure), 6 runs (100 to 103 atoms): 6,050 to 7,315 s each on 4 vCPUs (AMD EPYC).", "r²SCAN+rVV10 relaxation in VASP, 6 runs (100 to 103 atoms): 313 to 442 s each on 16 vCPUs (AMD EPYC).", "r²SCAN response to a field in VASP, 4 runs (100 to 103 atoms): 1,290 to 1,827 s each on 16 vCPUs (AMD EPYC).", "r²SCAN+rVV10 force constants in VASP, 4 runs (100 to 103 atoms): 525 to 835 s each on 16 vCPUs (AMD EPYC, Intel Xeon).", "r²SCAN+rVV10 elastic constants in VASP, 6 runs (100 to 103 atoms): 805 to 1,222 s each on 16 vCPUs (AMD EPYC).", "HSE06 levels in VASP, 4 runs (100 to 103 atoms): 169 to 242 s each on 16 vCPUs (AMD EPYC).", "r²SCAN optical spectrum in VASP, 4 runs (100 to 103 atoms): 587 to 1,039 s each on 16 vCPUs (AMD EPYC)."]}